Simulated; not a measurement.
{"formula": "Nb6VGa", "space_group": "Pm-3", "property": "Bader charges", "method": {"name": "r²SCAN, with Bader's analysis of the density", "program": "our DFT code", "known_error": "In our tests on over 100 crystals, our DFT code's and VASP's mean charges of an element differed by 0.01 e in the median, and by about 0.3 e at most, in perchlorates, where our DFT code's match a calculation with all the electrons."}, "notes": ["A Bader charge is not an oxidation state: in a salt it's usually smaller, and in an alloy it also counts how the atoms share the space.", "Our own script averages the atoms' charges, and gives any maximum of the density on a bond between two like atoms of a non-metal or metalloid to those atoms.", "Electrons between the atoms, as in an electride, count as an atom's unless the density has a maximum there.", "The remaining notes are on the crystal's structure and ground state.", "r²SCAN can give a metal moments that are too large, or that the real one lacks, and can choose the wrong order."], "structure": {"cell": {"a": 5.165}, "sites": [["Nb", "6f", 0.2449, 0, 0.5], ["V", "1a", 0, 0, 0], ["Ga", "1b", 0.5, 0.5, 0.5]], "relaxed_in": "r²SCAN", "starting_structure": "a calculated one from the Alexandria database"}, "values": {"mean_charges_e": {"Nb": 0.15, "V": 0.14, "Ga": -1.02}, "mean_basin_volumes_Å3": {"Nb": 17.6, "V": 14.0, "Ga": 18.4}}, "ground_state": {"method": "r²SCAN", "program": "our DFT code", "energy_above_hull_meV_per_atom": 12, "magnetic_order": "ferromagnetic"}, "run_times": {"this_property": ["Our DFT code, r²SCAN single point with Bader charges (8 atoms, 864 k-points, spin-polarised): 61 s on 4 vCPUs (AMD EPYC)."]}}